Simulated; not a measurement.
{"formula": "Co4SnSe8", "space_group": "F-43m", "property": "orbital make-up of the electronic states", "method": {"name": "r²SCAN, with Löwdin's projections of the states", "program": "our DFT code", "known_error": "In our tests on 61 crystals, our DFT code and VASP agreed within 0.05 eV on a centre and 1 point on a share nine times in ten, but another choice of orbitals often changes a share by 10 to 60% of itself, and typically moves a centre by 0.1 eV, or by 0.3 for an early metal's d and 0.7 for a metal's p."}, "notes": ["Our DFT code projects the states on free atoms' orbitals, made orthogonal by Löwdin's method, and our own script averages over energy, so counts and shares are approximate.", "A shell's centre is the mean energy of the middle 80% of its filled states, over all its element's atoms, and its marks are the means around their 10% and 90% points. Its count includes its share of the bonds, so a formally empty shell has one too.", "Energies are from the valence-band top, and states are counted down to −12 eV, or −17 for Sn 5s, Sn 5p and Se 4p. A shell may have gaps between its marks, so its centre is a mean and needn't be a level. Weight in a distant band can pull a mark far out, and the centre too.", "The shares of the highest filled and the lowest empty state are means over any states that are degenerate with them. Those within 0.3 eV can differ, since a flatter band nearby can outweigh that state.", "The rest of the states lies in shells that aren't named, such as most elements' outer s, or in no orbital, as between the atoms. Most metals' empty p shells aren't projected on, so their neighbours' counts and shares take in part of that weight.", "These states are calculated without spin–orbit coupling, which would split Se 4p and Sn 5p.", "The remaining notes are on the crystal's structure and ground state.", "With spin–orbit coupling a gap in r²SCAN is usually too narrow, so it needn't be nearer the real one than the gap without."], "values": {"filled_shells": {"Co 3d": {"electrons_per_atom": 7.7, "centre_eV": -1.34, "lower_mark_eV": -3.5, "upper_mark_eV": -0.4}, "Sn 5s": {"electrons_per_atom": 1.4, "centre_eV": -8.13, "lower_mark_eV": -14.0, "upper_mark_eV": -2.9}, "Sn 5p": {"electrons_per_atom": 2.0, "centre_eV": null, "lower_mark_eV": null, "upper_mark_eV": -1.2}, "Se 4p": {"electrons_per_atom": 4.4, "centre_eV": -3.24, "lower_mark_eV": -5.6, "upper_mark_eV": -0.7}}, "shares_within_0.3_eV_of_the_valence_band_top_percent": {"Co 3d": 49, "Se 4p": 48, "the rest": 3}, "shares_within_0.3_eV_of_the_conduction_band_bottom_percent": {"Co 3d": 56, "Se 4p": 31, "Sn 5s": 5, "Sn 5p": 1, "the rest": 7}, "shares_of_the_highest_filled_state_percent": {"Se 4p": 55, "Co 3d": 40, "Sn 5p": 1, "the rest": 4}, "shares_of_the_lowest_empty_state_percent": {"Co 3d": 66, "Se 4p": 22, "Sn 5s": 4, "the rest": 8}}, "structure": {"cell": {"a": 10.283}, "sites": [["Co", "16e", 0.3809, 0.3809, 0.3809], ["Sn", "4a", 0, 0, 0], ["Se", "16e", 0.1432, 0.1432, 0.1432], ["Se", "16e", 0.6081, 0.6081, 0.6081]], "relaxed_in": "r²SCAN", "starting_structure": "a calculated one from the Alexandria database"}, "ground_state": {"method": "r²SCAN", "program": "our DFT code", "energy_above_hull_meV_per_atom": 32, "magnetic_order": "none"}, "notes_on_the_results": {"notes": ["Part of Sn 5p lies far down, among the s bands, which pull its lower mark down to −13.5 eV, and can pull its centre too, which comes out at −5.41 eV, so neither is given as a value.", "The remaining notes are on the crystal's structure and ground state.", "At its size, the gap in r²SCAN is typically 20 to 40% too narrow, by our tests, and can be under half the real one."]}, "run_times": {"this_property": ["Our DFT code, r²SCAN single point with density of states (13 atoms, 5×5×5 k-mesh, 10×10×10 k-mesh for the density of states): 21 s on 16 vCPUs (AMD EPYC)."]}}